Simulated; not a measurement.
{"formula": "Y3IrGa3", "space_group": "C2/m", "property": "surface energy and work function", "of": {"face": "(0 1 0)", "termination": "Y3IrGa3, with Y3IrGa3 at 2.14 Å beneath it as cut"}, "method": {"name": "r²SCAN on a slab", "program": "dft", "known_error": "In our r²SCAN tests, work functions were 0.2 eV too low on average and up to 0.7 (37 faces of 16 crystals), and five elements' mean surface energies within 21% of measurement; compounds' are untested."}, "notes": ["The surface stress is rough: in our test on one face of a metal, it went from 0.8 to 1.9 N/m with the mesh and the thickness.", "The cut breaks 22.3 Y–Ga (3.00 to 3.23 Å), 7.0 Y–Y (3.78 to 3.89 Å), 5.6 Y–Ir (3.09 to 3.14 Å) and 2.8 Ir–Ga (2.49 Å) bonds per nm², for the two new faces together.", "The slab is bare and stoichiometric. A learned potential (PET-OMat) chose its cut and starting positions, from which r²SCAN relaxed it. A reconstruction may have been missed, and no other thickness was tried.", "The values leave out spin–orbit coupling."], "values": {"surface_energy_J_per_m2": 1.51, "work_function_eV": 3.67, "tensile_surface_stress_averaged_over_directions_N_per_m": 0.2, "outer_atoms_move_out_from_slab_middle_A": {"Y": {"least": -0.25, "greatest": 0.01}, "Ir": -0.08, "Ga": {"least": -0.27, "greatest": 0.1}}}, "structure": {"cell": {"a": 10.829, "b": 4.282, "c": 14.052, "beta": 109.67}, "sites": [["Y", "4i", 0.028, 0, 0.3825], ["Y", "4i", 0.1051, 0, 0.922], ["Y", "4i", 0.2373, 0, 0.238], ["Ir", "4i", 0.2537, 0, 0.6014], ["Ga", "4i", 0.3616, 0, 0.4625], ["Ga", "4i", 0.3923, 0, 0.9241], ["Ga", "4i", 0.4666, 0, 0.7658]], "relaxed_in": "r²SCAN", "starting_structure": "a calculated one from the Alexandria database", "slab": {"atoms": 70, "thickness_A": 10.7, "surface_cell": {"a": 10.83, "b": 14.05, "gamma": 109.7}}}, "ground_state": {"method": "r²SCAN", "program": "dft", "energy_above_hull_meV_per_atom": 12, "magnetic_order": "none"}, "run_times": {"this_property": ["The learned potential PET-OMat, first guess at the structure, which DFT may not use (14 atoms): 11 s on 4 vCPUs (AMD EPYC).", "The learned potential PET-OMat, screening and relaxations of candidate slabs, 3 runs (at most 112 atoms): from 44 s (1 face) to 4.8 min (16 faces) on 16 vCPUs, summing to 6.5 min.", "r²SCAN relaxation in a fixed cell, 3 runs (cell with vacuum): from 22 s (14 atoms, 81 k-points, 7 steps) to 3.2 min (70 atoms, 12 k-points, 8 steps) on 16 vCPUs (Intel Xeon), summing to 4.9 min.", "r²SCAN single point, 6 runs: from 31 s (14 atoms, 169 k-points, cell with vacuum) to 2.3 min (14 atoms, 620 k-points) on 16 vCPUs (Intel Xeon), summing to 7.2 min.", "Together these used 5.0 vCPU-hours.", "These runs were for 3 cuts of its faces together."]}}